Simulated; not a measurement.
{"step": "Ir(acac)3* → Ir(acac)2* + acac*", "covered_by": "Si*, 4 in the cell, or 2.2 a nm²", "abbreviations": {"acac": "acetylacetonate, C5H7O2"}, "face": "Ir(211)", "about": "Part of a network of reactions for the thermal atomic layer deposition of Ir on itself. The slab was cut from the crystal at rev-vdW-DF2's lattice (a = 3.859 Å), and is 8.5 Å thick, with its lowest 50% of atoms held. It has (111) terraces three atoms wide, between (100) steps. In rev-vdW-DF2's tests of this slab with Cl, CO and an adatom, a finer k-mesh than the energies' moved an energy of adsorption by up to 0.008 eV (0.4%), a wider cell (where the site was the same) by 0.009 eV (0.5%), and more held layers by 0.02 eV (1.2%), where the percentages are of those energies' mean size.", "method": "Plane-wave PAW DFT in our DFT code. rev-vdW-DF2 made the structures and vibrations, from starts that learned potentials proposed, and r²SCAN+rVV10, optB88-vdW and RPBE are single points on those structures. optB88-vdW is close kin to rev-vdW-DF2, so their agreement shows little. RPBE has no dispersion, so it binds large fragments too weakly, to the slab and to each other. A star marks what is adsorbed. Energies are electronic, with no zero-point energy unless they say so. PET-MAD ran with D3 dispersion. The slab is Ir120, with its lowest 60 atoms held, in a cell of 1.82 nm² by 30 Å, with a dipole correction. Its k-mesh is 2×2 shifted for structures and 2×2 shifted for energies, which are extrapolated from a Gaussian smearing of 0.2 eV. Each energy had a search for lower electronic states. rev-vdW-DF2's also tested for a magnet, and the other methods have spin only where it found one. In a bond or a structure the slab's atoms are marked (s) and the layer's (l), and z is from the slab's highest atom under the layer alone. Atoms count as bonded within 1.22 times the sum of their covalent radii plus 0.1 Å, and hollows of different stacking aren't told apart. Wavenumbers are with the slab held still, so by the reduced mass the stretch of a bond to one of its atoms is too low, by up to about half where that atom is much the lighter. The layer is held still too, so the stretch of a heavy atom's bond to one of its light atoms can be several times too low. The layer serves as the surface. Its atoms stay near their places in the lowest arrangement found in which all touch the slab, and none of the slab's moves by over about 1.8 Å. Each energy is taken against that layer alone. Whatever the equation names is added to the whole layer. Whether such a layer would form, or last at a process's temperature, isn't tested here. Each reactant and product is at its lowest found, in a cell of its own with the whole layer. But Ir(acac)3* was sought by landing the free molecule, so a lower form may lie behind a barrier. A path may pass through such a form, and the values still count from the given one.", "the_layer_alone_in_rev-vdW-DF2": {"copies_by_their_bonds": {"Si to 5 Ir": 4}}, "search": "The learned potential PET-MAD began 32 scans, and refined the lowest. Another search began from a low pose of Ir(acac)3* that DFT had relaxed. DFT tried only the lowest few paths, and a lower one may exist. Moves between sites are taken to be faster than the step.", "known_errors": ["Against 15 barriers of small molecules on Ru, Rh, Ir and NiAl, derived from measurements (three are those of functionals that match molecular beams, one of them RPBE), the mean absolute error was 0.41 eV (46% of the mean size) in rev-vdW-DF2, 0.50 (55%) in r²SCAN+rVV10, 0.35 (39%) in optB88-vdW and 0.16 (18%) in RPBE. On average rev-vdW-DF2 put the 7 from the gas 0.56 eV (77%) too low, the 5 splittings on the surface 0.29 eV (31%) too low and the 3 recombinations 0.28 eV (22%) too high. In rev-vdW-DF2, 29 differences between them of over 0.2 eV (0.87 on average) were 58% off, and 86% had the right sign. So rev-vdW-DF2 missed our pass mark (0.2 eV and 25%, with differences under 50% off and 85% right in sign). RPBE met it. Trends between faces are barely tested. No measured case had a halogen, a precursor or a large ligand, or was on Mo or a silicide.", "In all 26 whole reactions that were checked against tabulated enthalpies (of metal halides, carbonyls and RuO₄), all four methods put the way from the gaseous precursor to the film too far uphill, by a mean 1.6 to 1.9 eV a molecule (47% to 57% of the mean size). Their spread doesn't show this error, and how it's shared among the steps is unknown.", "That check is of clean faces. Among spectators only two values were checked, water's binding among O on Ru and CO's barrier to burning among O on Rh (with 0.44 of a layer, against the measured 0.5), and the mean absolute error was 0.18 eV (20% of the mean size) in rev-vdW-DF2, 0.33 (37%) in r²SCAN+rVV10, 0.18 (21%) in optB88-vdW and 0.27 (30%) in RPBE. These are too few for a pass.", "A lower arrangement may exist. A fragment that is no step's reactant has seldom had such a start.", "Of 161 random states and tops on covered faces, a search twice as long from another seed found one lower by over 0.1 eV for 29 (18%), by 1.12 eV at most, and only a higher one for 25. It found one for 1 of the 2 that had none.", "In 14 random cases with no spin in the narrower cells, VASP's r²SCAN+rVV10 gave the saddles' heights over their two ends within 0.008 eV of this program's on average (1.0% of their mean size), and 0.04 eV at worst."], "outcome": "The top is a saddle that was converged on DFT's forces, with a negative curvature along its mode. DFT relaxations from its two sides gave the structures before and after it. Those could stop at 0.05 eV/Å, so either may be a shelf and no true minimum. It's the highest point of a path of several stages, not all of which DFT followed. The reactants are still whole on both sides of this saddle, so it only changes how they're bound. A further search went on from there towards the products, and its top lies 0.79 eV lower in rev-vdW-DF2.", "top_above_the_reactants_eV": {"covered": {"rev-vdW-DF2": 0.95, "r²SCAN+rVV10": 0.99, "optB88-vdW": 0.94, "RPBE": 1.12, "range": "0.18 eV, 18% of their mean size (0.05 eV without RPBE)"}, "clean": {"rev-vdW-DF2": 1.22, "r²SCAN+rVV10": 1.22, "optB88-vdW": 1.21, "RPBE": 1.51}}, "top_above_the_free_molecule_eV": {"covered": {"rev-vdW-DF2": -1.97, "r²SCAN+rVV10": -2.72, "optB88-vdW": -2.01, "RPBE": 1.44, "range": "4.16 eV, 204% of their mean size (0.75 eV without RPBE)", "signs": "differ, but only by RPBE's"}, "clean": {"rev-vdW-DF2": -2.01, "r²SCAN+rVV10": -2.77, "optB88-vdW": -2.12, "RPBE": 1.17}}, "rise_of_the_top_from_the_clean_face_eV": {"rev-vdW-DF2": 0.04, "r²SCAN+rVV10": 0.05, "optB88-vdW": 0.11, "RPBE": 0.27, "range": "0.23 eV, 196% of their mean size (0.07 eV without RPBE)", "signs": "agree"}, "rates": {"about": "By transition-state theory, at kT/h over the highest in free energy of the top and the two sides, with no tunnelling, diffusion or count of equivalent paths. Where two fragments meet, a constant is per site, and is to be multiplied by both coverages. The adsorbate's atoms vibrate harmonically on a rigid slab, with imaginary modes and those under 50 cm⁻¹ raised to that, which understates the entropy of what is loosely bound. They leave out the layer's own vibrations and the entropy of its arrangements. The products apart have no energy here, so no rise to them is counted.", "°C": [200, 300, 400], "forward": {"rev-vdW-DF2_zero_point_change_to_the_top_eV": -0.02, "rev-vdW-DF2_prefactor_over_the_top_at_300_°C_per_s": "4.6e+12", "log10_rate_constant_per_s": {"rev-vdW-DF2": [2.7, 4.5, 5.7], "r²SCAN+rVV10": [2.2, 4.1, 5.4], "optB88-vdW": [2.8, 4.6, 5.8], "RPBE": [0.8, 2.9, 4.4], "range": [2.0, 1.7, 1.4], "range_without_RPBE": [0.6, 0.5, 0.4]}}, "from_the_gas": {"about": "Of an ideal gas that is trapped at every collision, and then either leaves or takes this step, on 15 sites a nm².", "collisions_per_site_and_s_at_10_Pa": [3600.0, 3300.0, 3100.0], "log10_chance_per_collision": {"rev-vdW-DF2": [0.0, 0.0, 0.0], "r²SCAN+rVV10": [0.0, 0.0, 0.0], "optB88-vdW": [0.0, 0.0, 0.0], "RPBE": [-24.7, -22.1, -20.2], "range": [24.7, 22.1, 20.2], "range_without_RPBE": [0.0, 0.0, 0.0]}}}, "in_rev-vdW-DF2": {"apart": {"Ir(acac)3*": "C to 1 Ir (×3); O to 1 Ir; C to 1 Ir and 1 Si; O to 1 Si"}, "along_the_path": {"before": {"eV_against_the_top_on_the_structures_mesh": -0.94, "parting_Ir1–O35_Å": 2.02, "bonded": "C to 1 Ir (×3); O to 1 Ir; C to 1 Ir and 1 Si; O to 1 Si"}, "top": {"eV_against_the_top_on_the_structures_mesh": 0.0, "parting_Ir1–O35_Å": 2.03, "bonded": "Ir to 1 Si; C to 1 Ir (×4); O to 1 Ir; O to 1 Si"}, "after": {"eV_against_the_top_on_the_structures_mesh": -1.45, "parting_Ir1–O35_Å": 2.02, "bonded": "Ir to 1 Ir and 1 Si; C to 1 Ir (×3); O to 1 Ir; C to 2 Ir; O to 1 Si"}}, "at_the_top": {"bonds_to_the_slab_Å": {"Ir1–Si(l)": [2.96], "C22–Ir(s)": [2.17], "C24–Ir(s)": [2.12], "O29–Ir(s)": [2.13], "C36–Ir(s)": [2.2], "C38–Ir(s)": [2.19], "O43–Si(l)": [1.72]}, "own_bonds_Å": {"C2–C6": 1.5, "Ir1–O7": 2.01, "C6–O7": 1.3, "C6–C8": 1.39, "C8–C10": 1.41, "C10–C11": 1.5, "Ir1–O15": 2.03, "C10–O15": 1.28, "C16–C20": 1.49, "Ir1–O21": 2.0, "C20–O21": 1.28, "C20–C22": 1.45, "C22–C24": 1.46, "C24–C25": 1.5, "Ir1–O29": 2.02, "C24–O29": 1.41, "C30–C34": 1.5, "Ir1–O35": 2.03, "C34–O35": 1.27, "C34–C36": 1.44, "C36–C38": 1.46, "C38–C39": 1.5, "C38–O43": 1.41}, "bader_charge_e": -0.72, "bader_charges_e": {"Ir1": 1.36, "C2": 0.03, "C6": 0.68, "O7": -1.01, "C8": -0.04, "C10": 0.76, "C11": 0.02, "O15": -1.04, "C16": -0.0, "C20": 0.76, "O21": -1.05, "C22": -0.11, "C24": 0.41, "C25": 0.04, "O29": -0.96, "C30": 0.01, "C34": 0.8, "O35": -1.07, "C36": -0.11, "C38": 0.42, "C39": 0.03, "O43": -1.27}, "work_function_eV": {"the_layer_alone": 5.41, "with_it": 3.96}, "wavenumbers_cm-1": "104i 16 38 43 58 66 77 82 84 89 93 97 115 117 145 169 180 189 192 204 207 215 236 240 256 263 273 280 286 305 309 321 343 379 380 396 416 417 430 436 455 480 531 535 545 578 589 623 632 632 645 663 682 689 769 790 801 835 842 894 909 925 941 969 970 983 990 995 1001 1004 1010 1015 1016 1017 1019 1086 1097 1181 1198 1201 1228 1229 1258 1306 1333 1335 1344 1346 1349 1357 1391 1391 1392 1399 1406 1411 1415 1417 1419 1421 1425 1427 1429 1446 1457 1502 1502 1537 2722 2895 2903 2915 2940 2950 2969 2970 2984 2999 3008 3010 3018 3020 3026 3027 3040 3054 3054 3059 3111", "structure_Å": "Ir1 0.00 0.00 2.93; C2 -0.43 2.50 6.37; H3 0.29 2.89 7.10; H4 -0.90 3.34 5.84; H5 -1.22 1.95 6.89; C6 0.24 1.59 5.37; O7 -0.59 1.10 4.50; C8 1.61 1.36 5.42; H9 2.17 1.89 6.20; C10 2.35 0.47 4.61; C11 3.84 0.35 4.77; H12 4.19 0.80 5.71; H13 4.33 0.86 3.93; H14 4.13 -0.71 4.72; O15 1.86 -0.27 3.69; C16 0.80 4.03 2.36; H17 1.54 3.96 3.18; H18 0.12 4.88 2.52; H19 1.39 4.24 1.43; C20 0.08 2.74 2.23; O21 0.83 1.70 2.30; C22 -1.36 2.72 2.13; H23 -1.83 3.65 2.46; C24 -2.27 1.59 2.02; C25 -3.64 1.68 2.65; H26 -4.33 0.97 2.19; H27 -3.54 1.43 3.72; H28 -4.06 2.69 2.55; O29 -1.81 0.27 2.07; C30 -2.93 -2.94 3.72; H31 -3.05 -4.03 3.77; H32 -3.17 -2.47 4.67; H33 -3.66 -2.58 2.96; C34 -1.57 -2.53 3.25; O35 -1.09 -1.48 3.79; C36 -0.88 -3.38 2.31; H37 -1.25 -4.40 2.40; C38 0.53 -3.32 1.97; C39 1.43 -4.39 2.52; H40 1.73 -4.05 3.53; H41 2.36 -4.49 1.92; H42 0.93 -5.36 2.61; O43 1.26 -2.12 2.04; Si(l) 1.10 -1.32 0.53; Ir(s) -1.85 2.30 0.06; Ir(s) -1.22 -0.38 0.13; Ir(s) -0.67 -3.17 0.14"}}, "notes": ["Ir(acac)3* is taken as it lands from the gas, with no full bond from its Ir to the slab. A form with one may be much lower, and may be the one in which it lands on another face.", "On the clean face, the reactants are still whole on both sides of the saddle, so it only changes how they're bound.", "In RPBE the reactant lies above the free molecule at this structure, so barriers and rates from that state mean little there."], "run_times": ["a search for a fragment's layers with the learned potential PET-MAD (163 atoms): 6,478 s on 16 vCPUs (Intel Xeon).", "anneals by molecular dynamics, and relaxations with a learned potential, and not DFT (124 atoms): 104 s on one shared H100.", "relaxations with a learned potential, and not DFT (124 atoms): 1 s on one shared H100.", "rev-vdW-DF2 relaxation of a slab in our DFT code, 4 runs (124 atoms): 180 to 210 s each on 16 vCPUs (AMD EPYC, Intel Xeon).", "rev-vdW-DF2 single point on a slab in our DFT code, with a search for lower electronic states, 4 runs (124 to 167 atoms): 75 to 1,184 s each on 16 vCPUs (AMD EPYC, Intel Xeon).", "a search for a fragment's poses with the learned potential PET-MAD (167 atoms): 5,680 s on 16 vCPUs (Intel Xeon).", "a search for a step's saddles with the learned potential PET-MAD, 3 runs (167 atoms): 3,430 to 6,897 s each on 16 vCPUs (AMD EPYC).", "rev-vdW-DF2 search for a saddle and its ends in our DFT code, with the learned potential PET-MAD choosing the steps, 4 runs (167 atoms): 3,466 to 34,482 s each on 16 vCPUs (AMD EPYC, Intel Xeon, Intel Xeon 6975P-C).", "r²SCAN+rVV10 single point on a slab in our DFT code, with a search for lower electronic states, 2 runs (124 to 167 atoms): 507 to 823 s each on 16 vCPUs (Intel Xeon).", "optB88-vdW single point on a slab in our DFT code, with a search for lower electronic states, 2 runs (124 to 167 atoms): 146 to 188 s each on 16 vCPUs (AMD EPYC, Intel Xeon).", "RPBE single point on a slab in our DFT code, with a search for lower electronic states, 2 runs (124 to 167 atoms): 79 to 104 s each on 16 vCPUs (AMD EPYC).", "rev-vdW-DF2 relaxation of a held top in our DFT code, with the learned potential PET-MAD choosing the steps, 2 runs (167 atoms): 616 to 634 s each on 16 vCPUs (AMD EPYC, Intel Xeon).", "rev-vdW-DF2 force constants of an adsorbate by finite differences in our DFT code, 8 runs (167 atoms): 1,812 to 5,249 s each on 16 vCPUs (AMD EPYC, Intel Xeon)."]}